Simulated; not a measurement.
{"formula": "Ni2FePdO6", "space_group": "R3", "property": "magnetic ground state among collinear orders", "method": {"name": "r²SCAN", "program": "dft", "known_error": "On oxides and halides that come out as metals without a U in our tests, it told rightly whether a magnet has a net moment or is an antiferromagnet in 25 of 44, and gave moments to 32 of 38 that have no magnetic order. Its competing phases and elements may have used any of our builds. Put on one zero, their energies agreed within 0.13 meV per atom in nine of ten, but about one magnetic run in fifty ended in another state."}, "notes": ["The moments are spins alone, and a site's is that within a sphere whose radius is about 0.4 of its atom's shortest bond.", "A label such as Ni1 counts that element's sites, in the structure's order.", "The polarisation is averaged over about 0.1 eV, and is negative since it favours the spin of the negative moments.", "Without a U, r²SCAN can turn an insulating oxide or halide with moments into a metal.", "r²SCAN can give a metal moments that are too large, or that the real one lacks, and can choose the wrong order."], "caution": "Some of these results are doubtful; see the notes after them.", "values": {"magnetic_order": "ferrimagnetic", "kind_of_order_is_decided_in_this_method": true, "net_moment_μB_per_formula_unit": 0.0, "site_moments_μB": {"Ni1": 1.59, "Ni2": 1.55, "Fe": -3.31, "Pd": 0.05, "O1": 0.09}, "spin_polarisation_at_fermi_level_percent": -99, "whole_band_gap_of_the_insulating_spin_eV": 1.03, "list_of_orders": [{"order": "spins opposed in all of the Fe–Ni2 pairs at 2.71 Å, all of the Ni1–Ni2 pairs at 2.93 Å, all of the Fe–Ni2 pairs at 3.43 Å, none of the Fe–Ni1 pairs at 3.66 Å and none at 3.70 Å", "energy_meV_per_magnetic_atom": -46}, {"order": "spins opposed in none of the Fe–Ni2 pairs at 2.71 Å, all of the Ni1–Ni2 pairs at 2.93 Å, all of the Fe–Ni2 pairs at 3.43 Å, all of the Fe–Ni1 pairs at 3.66 Å and none at 3.70 Å", "energy_meV_per_magnetic_atom": -37}, {"order": "the ground state's order (spins opposed in all of the Fe–Ni2 pairs at 2.71 Å, none of the Ni1–Ni2 pairs at 2.93 Å, all of the Fe–Ni2 pairs at 3.43 Å, all of the Fe–Ni1 pairs at 3.66 Å and all at 3.70 Å)", "energy_meV_per_magnetic_atom": -36}, {"order": "parallel spins", "energy_meV_per_magnetic_atom": 0}]}, "structure": {"cell": {"a": 5.002, "c": 13.613}, "sites": [["Ni", "3a", 0, 0, 0], ["Ni", "3a", 0, 0, 0.2919], ["Fe", "3a", 0, 0, 0.4934], ["Pd", "3a", 0, 0, 0.7993], ["O", "9b", -0.0023, 0.2987, 0.3951], ["O", "9b", 0.0274, 0.6788, 0.5602]], "relaxed_in": "r²SCAN", "starting_structure": "a calculated one, made by putting other elements into a structure from the Materials Project or the Crystallography Open Database and relaxing it with the learned potential PET-OMat"}, "ground_state": {"method": "r²SCAN", "program": "dft", "energy_above_hull_meV_per_atom": 40}, "notes_on_the_results": {"notes": ["By their coarse meshes of k-points, the list's energies can be several meV off.", "Spins are opposed in all of the Fe–Ni2 pairs at 2.74 Å and in none of the Ni1–Ni2 pairs at 2.94 Å.", "This is the lowest state found from 12 collinear starts. The list's distances and energies, per Ni or Fe atom, are from rougher runs with fewer k-points, on the structure relaxed from parallel spins. With the two compared states relaxed and with the full k-points, this state lies 60 meV per Ni or Fe atom below parallel spins. The order that is lowest in the list ends 13.0 meV per Ni or Fe atom above this one. The list leaves out further states, from −33 up.", "The Fe ions lie on a symmetry axis and, by a rough count from the net moment, may have their d level partly filled, and no run started from a Jahn–Teller distortion that alternates from ion to ion. So r²SCAN could have missed a gap that needs such a distortion, or an order of the orbitals or charges.", "It is a half-metal, with its gap in the spin of the positive moments."]}}